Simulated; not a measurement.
{"formula": "CuGaSeS", "space_group": "I2_12_12_1", "property": "effective masses", "method": {"name": "r²SCAN without spin–orbit coupling or phonons, as the bare bands' conductivity masses, averaged over each edge's carriers at 300 K", "program": "The DFT code and BoltzTraP2 26.3.1"}, "notes": ["A carrier's mass is the harmonic mean over directions.", "The distance to the next band is the least at one k-point, among the states within 0.1 eV of the edge.", "The remaining notes are on the crystal's structure and ground state.", "r²SCAN puts Cu's and Ag's filled d levels too high, so such a compound's gap is typically 0.6 to 1.1 eV too narrow, and can close."], "caution": "Some of these results are doubtful; see the notes after them.", "structure": {"cell": {"a": 5.437, "b": 5.476, "c": 10.821}, "sites": [["Cu", "4c", 0, 0.25, 0.11], ["Ga", "4c", 0, 0.25, 0.6216], ["Se", "4a", 0.7593, 0, 0.25], ["S", "4b", 0.25, 0.9949, 0]], "relaxed_in": "r²SCAN", "starting_structure": "a calculated one from the Materials Project"}, "values": {"electron_mass_mₑ": 0.14, "electron_masses_by_direction_mₑ": {"along c": 0.14, "along a": 0.14, "along b": 0.15}, "electron_density_of_states_mass_mₑ": 0.13, "effective_density_of_conduction_states_at_300_K_per_cm3": 1.2e+18, "conduction_bottom_at": "Γ", "distance_to_the_next_conduction_band_eV": 1.31, "hole_mass_mₑ": 0.79, "hole_masses_by_direction_mₑ": {"along c": 0.64, "along a": 0.85, "along b": 0.96}, "hole_density_of_states_mass_mₑ": 0.9, "effective_density_of_valence_states_at_300_K_per_cm3": 2.1e+19, "valence_top_at": "Γ", "distance_to_the_next_valence_band_eV": 0.03}, "ground_state": {"method": "r²SCAN", "program": "dft", "energy_above_hull_meV_per_atom": 8, "magnetic_order": "none"}, "notes_on_the_results": {"notes": ["The gap of these bands, 0.91 eV, is well under HSE06's with spin–orbit coupling, 1.73, so a light band's mass is probably too light."], "on_the_method": {"known_error": "These bands' gap is far from HSE06's, which our tests don't cover, and a light band's mass can then be off by a factor of two or more."}}, "run_times": {"this_property": ["r²SCAN single point with band energies (8 atoms, 128 k-points, bands at 65 k-points): 13 s on 4 vCPUs (AMD EPYC).", "r²SCAN single point with band energies, 5 runs (8 atoms, 128 k-points): from 10 s (bands at 253 k-points) to 33 s (bands at 320 k-points) on 16 vCPUs (AMD EPYC), summing to 78 s.", "BoltzTraP2, band interpolation and Boltzmann transport (8 atoms, 4 bands, 771 irreducible k-points): 16 s on 4 vCPUs (AMD EPYC).", "Together these used 23 vCPU-minutes."]}}